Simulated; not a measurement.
{"formula": "BaZrO3", "space_group": "R-3c", "property": "band gap", "method": {"name": "HSE06, without phonons or spin–orbit coupling, but for the values that name the coupling", "program": "dft"}, "notes": ["Whether the gap is direct is left open, since the calculated cell is nearly 2 copies of a smaller one, whose bands it folds together."], "structure": {"cell": {"a": 5.947, "c": 14.564}, "sites": [["Ba", "6a", 0, 0, 0.25], ["Zr", "6b", 0, 0, 0], ["O", "18e", 0.4921, 0, 0.25]], "relaxed_in": "r²SCAN", "starting_structure": "a calculated one from the Open Quantum Materials Database"}, "values": {"band_gap_eV": 4.7, "gap_type": null, "least_direct_gap_eV": null, "band_gap_with_spin_orbit_eV": 4.67}, "measured": ["The measured optical gap is 4.76 eV, assuming an indirect gap, at an unstated temperature, from a Tauc plot of transmission, on a single crystal, taken here to be of the form with space group Pm-3m (Xin et al., CrystEngComm, 2019).", "A measured optical gap includes the effect of vibrations, which usually narrow it, by as much as 1 eV in the widest gaps. The exciton's binding lowers it too, and only some calculations include that. It can lie above a calculated one where the gap is indirect or forbidden, or where it is read from a Tauc plot, which depends on the kind of transition that is assumed.", "Measured on BaZrO3 (cubic perovskite, Pm-3m): band gap 5.3 eV.", "Measured on BaZrO3 (cubic perovskite, Pm-3m): band gap 5.33 eV.", "Measured on BaZrO3 (cubic perovskite, Pm-3m): band gap 4.8 eV (powder, UV-visible spectroscopy)."], "ground_state": {"method": "r²SCAN", "program": "dft", "energy_above_hull_meV_per_atom": 0, "band_gap_eV": 3.74, "magnetic_order": "none"}, "notes_on_the_results": {"notes": ["The gap with spin–orbit coupling is HSE06's, less the 0.03 eV that the coupling takes from the gap in r²SCAN on this structure.", "The remaining notes are on the crystal's structure and ground state.", "The crystal's structure is within 0.1 Å of space group Pm-3m."], "on_the_method": {"known_error": "In our tests on crystals other than halides to which it gave 4 to 6 eV, HSE06 missed 14 measured band gaps by 0.4 eV on average, nearly always too narrow, and 28 edges of absorption by as much, either way."}}, "run_times": {"this_property": ["HSE06 single point with band energies (10 atoms, 50 k-points, bands at 1 k-point): 11 s on 16 vCPUs (AMD EPYC).", "r²SCAN+SOC single point with band energies (10 atoms, 4×4×4 k-mesh, with a search for the band edges over many further k-points): 9 s on 16 vCPUs (AMD EPYC).", "Together these used 5.3 vCPU-minutes.", "Of these, the runs added for a study of the band edges with spin–orbit coupling (methods run: r²SCAN+SOC) used 2.4 vCPU-minutes.", "A calculation may also rest on runs that weren't added for it."]}}